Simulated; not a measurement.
{"formula": "Pd3P2S8", "space_group": "P-3m1", "property": "Seebeck coefficient against doping and temperature", "of": {"carriers": "electrons"}, "method": {"name": "Boltzmann equation at a constant relaxation time, on r²SCAN's bands with spin–orbit coupling and without rVV10", "program": "The DFT code and BoltzTraP2 26.3.1"}, "notes": ["BoltzTraP2 interpolated the bands from 97 k-points that symmetry leaves distinct, and misses further points near the edges by about 1 meV.", "Each mass is that of one parabolic band with as many electrons and the same conductivity or Seebeck coefficient.", "The values without an axis are for grains of all orientations side by side.", "While one sign of carrier conducts, the coefficient depends on how the relaxation time changes with energy, and not on its length. The second set of values has scattering in proportion to the density of states, which in doped crystals missed measurements by more, nearly always falling short, and sometimes had the wrong sign.", "Doping only moves the Fermi level in the static crystal's bands, which is crude at 10²¹ per cm³. Phonon drag and polarons are left out, and whether the crystal can be so doped or so heated isn't calculated.", "The remaining notes are on the crystal's structure and ground state.", "The gap in r²SCAN+rVV10 is typically 20 to 30% too narrow, by our tests."], "caution": "Some of these results are doubtful; see the notes after them.", "values": {"net_doping_per_cm3": [1e+18, 1e+19, 1e+20, 1e+21], "seebeck_coefficient_microvolt_per_K": {"300 K": [-604, -407, -219, -59], "600 K": [-695, -497, -301, -126], "900 K": [-753, -555, -358, -175]}, "seebeck_coefficient_with_scattering_by_density_of_states_microvolt_per_K": {"300 K": [-529, -333, -157, -30], "600 K": [-634, -436, -242, -67], "900 K": [-689, -491, -294, -110]}, "seebeck_coefficient_by_axis_microvolt_per_K": {"a": {"300 K": [-611, -414, -226, -72], "600 K": [-713, -515, -320, -148], "900 K": [-775, -577, -380, -197]}, "c": {"300 K": [-594, -397, -209, -36], "600 K": [-665, -467, -269, -73], "900 K": [-703, -505, -307, -110]}}, "conductivity_over_relaxation_time_1e18_per_ohm_m_s": {"300 K": [0.022, 0.22, 2.1, 17], "600 K": [0.017, 0.17, 1.7, 14], "900 K": [0.014, 0.14, 1.4, 12]}, "conductivity_over_relaxation_time_by_axis_1e18_per_ohm_m_s": {"a": {"300 K": [0.018, 0.18, 1.8, 16], "600 K": [0.016, 0.16, 1.6, 14], "900 K": [0.014, 0.14, 1.4, 13]}, "c": {"300 K": [0.028, 0.28, 2.7, 18], "600 K": [0.02, 0.2, 1.9, 13], "900 K": [0.013, 0.13, 1.2, 9.0]}}, "undoped_seebeck_coefficient_microvolt_per_K": {"900 K": -360}, "undoped_seebeck_coefficient_with_scattering_by_density_of_states_microvolt_per_K": {"900 K": -271}, "undoped_seebeck_coefficient_by_axis_microvolt_per_K": {"a": {"900 K": -299}, "c": {"900 K": -520}}, "undoped_conductivity_over_relaxation_time_1e18_per_ohm_m_s": {"900 K": 0.00036}, "undoped_conductivity_over_relaxation_time_by_axis_1e18_per_ohm_m_s": {"a": {"900 K": 0.00039}, "c": {"900 K": 0.0003}}, "undoped_carriers_of_each_sign_per_cm3": {"900 K": 1.7e+16}, "fermi_level_above_the_conduction_band_bottom_eV": {"300 K": [-0.11, -0.05, 0.01, 0.13], "600 K": [-0.29, -0.17, -0.05, 0.11], "900 K": [-0.5, -0.32, -0.14, 0.07]}, "conductivity_mass_in_electron_masses": {"300 K": [1.3, 1.3, 1.3, 1.7], "600 K": [1.6, 1.6, 1.7, 2.0], "900 K": [2.0, 2.0, 2.1, 2.4]}, "seebeck_mass_in_electron_masses": {"300 K": [2.4, 2.4, 2.4, 2.0], "600 K": [2.4, 2.4, 2.4, 2.4], "900 K": [2.5, 2.5, 2.5, 2.6]}, "highest_power_factor_over_relaxation_time_1e10_W_per_m_K2_s": {"300 K": 12, "600 K": 23, "900 K": 36}, "doping_at_that_power_factor_per_cm3": {"300 K": 3e+20, "600 K": 6e+20, "900 K": 1e+21}, "seebeck_coefficient_at_that_power_factor_microvolt_per_K": {"300 K": -151, "600 K": -164, "900 K": -175}, "gap_of_these_bands_eV": 1.62}, "structure": {"cell": {"a": 6.882, "c": 7.242}, "sites": [["Pd", "3e", 0.5, 0, 0], ["P", "2d", "1/3", "2/3", 0.3333], ["S", "2d", "1/3", "2/3", 0.5972], ["S", "6i", 0.1794, 0.8206, 0.1872]], "relaxed_in": "r²SCAN+rVV10", "starting_structure": "a measured one from the Crystallography Open Database"}, "ground_state": {"method": "r²SCAN+rVV10", "program": "dft", "energy_above_hull_meV_per_atom": 0, "magnetic_order": "none"}, "notes_on_the_results": {"notes": ["The bands have a gap of 1.62 eV, against a gap of 1.70 eV without spin–orbit coupling.", "Within 0.3 eV of their bottom, the conduction bands have minima at K (2 valleys), at L (3 valleys, 0.21 eV higher), at H (2 valleys, 0.25 eV higher) and at a point near k = (0.33, 0.33, 0.25) (4 valleys, 0.29 eV higher). Here k is in the reciprocal axes of the conventional cell. Valleys with a barrier of under 15 meV between them count as one.", "The undoped values hang on the gap, and the coefficient above all on the assumption that electrons and holes have the same relaxation time. At 900 K they hold only for a perfect crystal, since a real one's defects can outnumber so few carriers. At 300 and 600 K the gap is too wide for the sums to give them.", "The highest power factor is sought among the dopings of 10¹⁷ to 10²¹ per cm³ that give the coefficient the carriers' own sign, and leave the Fermi level within 0.5 eV of the gap. At 900 K it is still rising at one of those limits."], "on_the_method": {"known_error": "In our only tests with gaps over 1 eV in r²SCAN, on three oxides and TiCoSb, whose gaps reach 2.2 eV, it fell short of all 14 measured coefficients, typically by a third."}}, "run_times": {"this_property": ["r²SCAN single point, 2 runs (13 atoms): 10 s (48 k-points) and 12 s (144 k-points) on 4 vCPUs (AMD EPYC).", "r²SCAN single point with band energies, 2 runs (13 atoms, 48 k-points): 9 s (bands at 19 k-points) and 13 s (bands at 40 k-points) on 4 vCPUs (AMD EPYC).", "r²SCAN+SOC single point with band energies, 3 runs (13 atoms, 48 k-points): from 9 s (bands at 5 k-points) to 35 s (bands at 108 k-points) on 16 vCPUs (AMD EPYC), summing to 57 s.", "BoltzTraP2, band interpolation and Boltzmann transport (13 atoms, 13 bands, 97 irreducible k-points): 4 s on 4 vCPUs (Intel Xeon).", "BoltzTraP2, band interpolation and search for valleys (13 atoms, 13 bands, 97 irreducible k-points): 2 s on 4 vCPUs (Intel Xeon).", "Together these used 19 vCPU-minutes."]}}